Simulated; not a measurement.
{"formula": "Ti2Si2AsSe", "space_group": "P4mm", "property": "plasma frequency and Fermi velocity", "method": {"name": "r²SCAN", "program": "The DFT code and BoltzTraP2 26.3.1", "known_error": "In our tests on 28 metals, its plasma frequencies missed the measured ones by 13% in the median and were mostly too high, most of all in the magnets Fe and FeSn, at 1.7 and 2.6 times the measured."}, "notes": ["BoltzTraP2 interpolated the bands from 196 irreducible k-points. The sums over the Fermi surface are at 300 K, without spin–orbit coupling. The plasma frequency is Drude's, unscreened. All electrons are taken to have one mean free path λ, which isn't calculated. Correlations that make electrons heavier are left out."], "values": {"plasma_frequency_eV": 3.61, "rms_fermi_velocity_1e5_m_per_s": 4.81, "resistivity_times_mean_free_path_1e-16_ohm_m2": 20.2, "lowest_plasma_frequency_eV": 1.9, "highest_plasma_frequency_eV": 4.21, "resistivity_times_mean_free_path_along_best_axis_1e-16_ohm_m2": 15.3, "resistivity_times_mean_free_path_along_worst_axis_1e-16_ohm_m2": 54.6}, "structure": {"cell": {"a": 3.483, "c": 7.874}, "sites": [["Ti", "1a", 0, 0, 0], ["Ti", "1b", 0.5, 0.5, 0.4815], ["Si", "2c", 0.5, 0, 0.7409], ["As", "1a", 0, 0, 0.37], ["Se", "1b", 0.5, 0.5, 0.1249]], "relaxed_in": "r²SCAN", "starting_structure": "a calculated one from the Open Quantum Materials Database"}, "ground_state": {"method": "r²SCAN", "program": "dft", "energy_above_hull_meV_per_atom": 43, "magnetic_order": "none"}, "notes_on_the_results": {"notes": ["The plasma frequency is 4.21 eV in the ab plane and 1.90 along c, with a root mean square of 3.61. On their own k-mesh, these sums have 0.34 states per eV and atom at the Fermi level.", "The resistivity times λ is 15.3 × 10⁻¹⁶ Ω m² in the ab plane and 54.6 along c, with a harmonic mean of 20.2."]}, "run_times": {"this_property": ["r²SCAN single point with band energies, 3 runs (6 atoms, 486 k-points): from 8 s (bands at 84 k-points) to 26 s (bands at 320 k-points) on 4 vCPUs (AMD EPYC), summing to 47 s.", "BoltzTraP2, band interpolation and Boltzmann transport, 2 runs (6 atoms, 3 bands): 3 s (84 irreducible k-points) and 3 s (196 irreducible k-points) on 4 vCPUs (AMD EPYC).", "Together these used 3.5 vCPU-minutes."]}}